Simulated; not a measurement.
{"formula": "Cd2Sn2SbAs3", "space_group": "C2", "property": "Seebeck coefficient against doping and temperature", "of": {"carriers": "holes"}, "method": {"name": "Boltzmann equation at a constant relaxation time, on HSE06's bands with spin–orbit coupling, as our own script fitted them to its levels and r²SCAN's", "program": "The DFT code and BoltzTraP2 26.3.1", "known_error": "In our tests on five undoped semimetals at 300 K, it had the wrong sign in two, and missed the measured coefficients by 8 to 79 μV/K, while it gave another, Fe₂VAl, a false gap of about 1 eV. In later tests with the DFT code on ScAs and WSi₂, whose bands overlap by over 1 eV, it had the right signs, and missed their small coefficients by up to 7 μV/K. In our tests on 16 doped crystals with gaps under 1 eV in r²SCAN, it missed 66 measured coefficients by 20 μV/K in the median, and nine in ten by under 70."}, "notes": ["BoltzTraP2 interpolated the bands from 221 k-points that symmetry leaves distinct, and misses further points near the edges by about 11 meV.", "The undoped values hang on the gap, and the coefficient above all on the assumption that electrons and holes have the same relaxation time. At 300 K they hold only for a perfect crystal, since a real one's defects can outnumber so few carriers.", "Each mass is that of one parabolic band with as many holes and the same conductivity or Seebeck coefficient. Those are of the holes alone, and count the undoped crystal's own among them.", "The values without an axis are for grains of all orientations side by side. In so low a symmetry the axes are the conductivity's principal ones, which are found anew at each doping and temperature.", "While one sign of carrier conducts, the coefficient depends on how the relaxation time changes with energy, and not on its length. The second set of values has scattering in proportion to the density of states, which in doped crystals missed measurements by more, nearly always falling short, and sometimes had the wrong sign.", "Doping only moves the Fermi level in the static crystal's bands, which is crude at 10²¹ per cm³. Phonon drag and polarons are left out, and whether the crystal can be so doped or so heated isn't calculated."], "caution": "Some of these results are doubtful; see the notes after them.", "values": {"net_doping_per_cm3": [1e+18, 1e+19, 1e+20, 1e+21], "seebeck_coefficient_microvolt_per_K": {"300 K": [322, 196, 76, 31], "600 K": [-33, 263, 153, 62], "900 K": [-66, 157, 210, 90]}, "seebeck_coefficient_with_scattering_by_density_of_states_microvolt_per_K": {"300 K": [-249, 72, 19, 7], "600 K": [-116, -197, 25, 16], "900 K": [-68, -128, -93, 23]}, "seebeck_coefficient_by_axis_microvolt_per_K": {"best conducting": {"300 K": [322, 187, 74, 30], "600 K": [-26, 260, 149, 61], "900 K": [-60, 164, 206, 89]}, "second": {"300 K": [333, 206, 75, 31], "600 K": [-33, 266, 152, 61], "900 K": [-68, 157, 209, 87]}, "third": {"300 K": [310, 203, 81, 31], "600 K": [-42, 264, 161, 64], "900 K": [-72, 147, 218, 94]}}, "conductivity_over_relaxation_time_1e18_per_ohm_m_s": {"300 K": [0.097, 0.82, 6.2, 50], "600 K": [0.38, 0.74, 5.9, 48], "900 K": [1.1, 1.0, 5.6, 46]}, "conductivity_over_relaxation_time_by_axis_1e18_per_ohm_m_s": {"best conducting": {"300 K": [0.13, 1.1, 7.6, 58], "600 K": [0.46, 0.94, 7.2, 56], "900 K": [1.3, 1.2, 6.8, 54]}, "second": {"300 K": [0.086, 0.76, 6.1, 48], "600 K": [0.36, 0.7, 5.7, 46], "900 K": [1.0, 0.96, 5.4, 44]}, "third": {"300 K": [0.071, 0.59, 4.9, 42], "600 K": [0.32, 0.57, 4.7, 41], "900 K": [0.94, 0.84, 4.6, 40]}}, "undoped_seebeck_coefficient_microvolt_per_K": {"300 K": -165, "600 K": -106, "900 K": -86}, "undoped_seebeck_coefficient_with_scattering_by_density_of_states_microvolt_per_K": {"300 K": -165, "600 K": -83, "900 K": -59}, "undoped_seebeck_coefficient_by_axis_microvolt_per_K": {"best conducting": {"300 K": -163, "600 K": -102, "900 K": -80}, "second": {"300 K": -169, "600 K": -107, "900 K": -87}, "third": {"300 K": -165, "600 K": -109, "900 K": -90}}, "undoped_conductivity_over_relaxation_time_1e18_per_ohm_m_s": {"300 K": 0.078, "600 K": 0.5, "900 K": 1.2}, "undoped_conductivity_over_relaxation_time_by_axis_1e18_per_ohm_m_s": {"best conducting": {"300 K": 0.095, "600 K": 0.6, "900 K": 1.4}, "second": {"300 K": 0.073, "600 K": 0.48, "900 K": 1.1}, "third": {"300 K": 0.066, "600 K": 0.43, "900 K": 1.0}}, "undoped_carriers_of_each_sign_per_cm3": {"300 K": 6.5e+16, "600 K": 6.7e+17, "900 K": 2.3e+18}, "fermi_level_below_the_valence_band_top_eV": {"300 K": [-0.04, 0.03, 0.15, 0.45], "600 K": [-0.14, -0.03, 0.13, 0.44], "900 K": [-0.22, -0.12, 0.08, 0.42]}, "conductivity_mass_in_electron_masses": {"300 K": [0.31, 0.34, 0.45, 0.57], "600 K": [0.4, 0.41, 0.48, 0.59], "900 K": [0.47, 0.47, 0.51, 0.62]}, "seebeck_mass_in_electron_masses": {"300 K": [0.39, 0.43, 0.57, 1.0], "600 K": [0.53, 0.55, 0.68, 1.1], "900 K": [0.67, 0.68, 0.78, 1.1]}, "highest_power_factor_over_relaxation_time_1e10_W_per_m_K2_s": {"300 K": 5.9, "600 K": 20, "900 K": 38}, "doping_at_that_power_factor_per_cm3": {"300 K": 4e+20, "600 K": 5e+20, "900 K": 7e+20}, "seebeck_coefficient_at_that_power_factor_microvolt_per_K": {"300 K": 50, "600 K": 87, "900 K": 110}, "with_a_coefficient_of_at_least_100_microvolt_per_K": {"highest_power_factor_over_relaxation_time_1e10_W_per_m_K2_s": {"300 K": 3.7, "600 K": 19}, "doping_at_that_power_factor_per_cm3": {"300 K": 3e+19, "600 K": 4e+20}, "seebeck_coefficient_at_that_power_factor_microvolt_per_K": {"300 K": 127, "600 K": 100}}, "gap_of_these_bands_eV": 0.11}, "structure": {"cell": {"a": 13.642, "b": 6.202, "c": 6.239, "beta": 116.67}, "sites": [["Cd", "4c", 0.1316, 0, 0.8689], ["Sn", "4c", 0.1278, 0.4765, 0.3875], ["Sb", "2a", 0, 0.7406, 0], ["As", "2b", 0, 0.2362, 0.5], ["As", "4c", 0.2498, 0.7349, 0.7432]], "relaxed_in": "r²SCAN+rVV10", "starting_structure": "a calculated one from the Open Quantum Materials Database"}, "ground_state": {"method": "r²SCAN+rVV10", "program": "dft", "energy_above_hull_meV_per_atom": 11, "magnetic_order": "none"}, "notes_on_the_results": {"notes": ["The bands are r²SCAN's, corrected by a fit to HSE06's own levels at 61 k-points. Near the edges the fit misses a point that is left out of it by about 24 meV, on average.", "The bands have a gap of 0.11 eV, against a gap of 0.02 eV in r²SCAN with spin–orbit coupling. A narrow gap or an overlap can change much with the method, and these results with it. HSE06 was made self-consistent on a thin k-mesh, which can widen a narrow gap by about 0.05 eV.", "Within 0.3 eV of their top, the valence bands have maxima at a point near k = (0.01, 0.01, −0.03) (one valley, with one spin) and at a point near k = (0.01, 0.01, −0.03) (one valley, with one spin, 0.02 eV lower). Here k is in the reciprocal axes of the conventional cell. Near the valence band's top the fit misses one of HSE06's own levels by 55 meV, so a valley there may be only the fit's, and the holes' masses and coefficients may be well off. Valleys with a barrier of under 15 meV between them count as one. Where the coupling parts the spins, a valley that is named for a point may lie beside it.", "If the real crystal has a gap, even HSE06 may leave it too narrow or closed, since the structure was relaxed without one, which can move the bonds that set it.", "The undoped crystal's own electrons and holes change the coefficient by 10 μV/K or more up to 10¹⁸ per cm³ at 300 K, up to 10¹⁹ at 600 K and up to 10¹⁹ at 900 K, and the second set's often at heavier doping and lower temperature too. Those values, of which some even have their sign reversed, hang on the gap, and on giving electrons and holes the same relaxation time.", "The highest power factor is sought among the dopings of 10¹⁷ to 10²¹ per cm³ that give the coefficient the carriers' own sign, and leave the Fermi level within 0.5 eV of the gap. At 300 and 600 K its coefficient is under 100 μV/K in size, so the carriers' own conduction of heat would leave a poor thermoelectric.", "The remaining notes are on the crystal's structure and ground state.", "The ground state's bands, in r²SCAN+rVV10, touch or overlap only slightly, and that functional can close a real gap."]}, "run_times": {"this_property": ["r²SCAN single point, 2 runs (8 atoms): 6 s (36 k-points) and 32 s (384 k-points) on 4 vCPUs (AMD EPYC 9R45).", "r²SCAN single point with band energies, 4 runs (8 atoms, 200 k-points): from 17 s (bands at 7 k-points) to 73 s (bands at 261 k-points) on 4 vCPUs, summing to 2.7 min.", "r²SCAN+SOC single point with band energies, 6 runs (8 atoms, 245 k-points): from 41 s (bands at 7 k-points) to 83 s (bands at 105 k-points) on 16 vCPUs (AMD EPYC), summing to 6.7 min.", "Gaussian-process model of a hybrid's correction to the bands, 5 runs: 1 to 2 s each on 4 vCPUs (Intel Xeon), summing to 7 s.", "HSE06+SOC single point with band energies, 4 runs (8 atoms, 16 k-points, light settings): from 3.5 min (bands at 12 k-points) to 4.5 min (bands at 18 k-points) on 16 vCPUs (AMD EPYC), summing to 17 min.", "BoltzTraP2, band interpolation and Boltzmann transport (8 atoms, 10 bands, 221 irreducible k-points): 19 s on 4 vCPUs (Intel Xeon).", "BoltzTraP2, band interpolation and search for valleys (8 atoms, 10 bands, 221 irreducible k-points): 16 s on 4 vCPUs (Intel Xeon).", "Together these used 6.5 vCPU-hours."]}}